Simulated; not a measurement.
{"formula": "Sc5Sn3", "space_group": "P6_3/mcm", "property": "relaxed structure and ground state", "method": {"name": "revPBE+D3", "program": "dft", "in_general": "The crystal is relaxed with density functional theory in a plane-wave PAW code, using revPBE+D3, with spin. That is revPBE, a GGA functional, with the D3(BJ) correction for dispersion forces. DFT starts from a learned potential's guess (PET-MAD or PET-OMat) where that lies near the starting structure, and from the starting structure too where the guess goes far. A few collinear magnetic orders are tried wherever a moment survives, and the relaxation keeps the starting symmetry unless such an order lowers it. All this is at 0 K, for perfectly ordered crystals, without zero-point energy, spin–orbit coupling or a Hubbard U."}, "values": {"volume_Å3_per_atom": 22.32, "density_g_per_cm3": 5.4, "formation_energy_eV_per_atom": -0.755, "band_gap_eV": 0.0, "magnetic_order": "none"}, "structure": {"cell": {"a": 8.324, "c": 5.952}, "sites": [["Sc", "4d", "1/3", "2/3", 0], ["Sc", "6g", 0.2343, 0, 0.25], ["Sn", "6g", 0.6046, 0, 0.25]], "relaxed_in": "revPBE+D3", "starting_structure": "a measured one from the Crystallography Open Database", "before_relaxation": {"space_group": "P6_3/mcm", "cell": {"a": 8.35, "c": 6.055}, "sites": [["Sc", "4d", "1/3", "2/3", 0], ["Sc", "6g", 0.2376, 0, 0.25], ["Sn", "6g", 0.6049, 0, 0.25]]}}, "measured": ["Measured at an unlisted temperature: a = 8.350 Å and c = 6.055 Å (Derkach et al., Zeitschrift für Kristallographie - New Crystal Structures 212, 290, 1997; COD 8104090). The relaxed volume is 2.3% smaller. In the measured cell, the relaxed fractional coordinates put every atom within 0.03 Å of its measured place."], "notes_on_the_results": {"notes": ["Relaxed Sc₅Sn₃: space group P6_3/mcm, 16 atoms in the primitive cell, 22.32 Å³ per atom, 5.40 g/cm³", "Neighbours: Sc1 has 6 Sn at 2.96 Å and 8 Sc (2 at 2.98 and 6 at 3.59 Å). Sc2 has 5 Sn (2 at 2.87, 1 at 3.08 and 2 at 3.26 Å) and 10 Sc (2 at 3.38, 4 at 3.56 and 4 at 3.59 Å). Sn has 9 Sc at 2.87 to 3.26 Å and 2 Sn at 3.45 Å.", "Formation energy: −0.755 eV per atom, from hcp Sc (space group P6_3/mmc) and white Sn (space group I4_1/amd; revPBE+D3 puts this form 96 meV per atom lower than grey Sn).", "Magnetism: no moments. No lower state came from starting with parallel or opposed spins.", "Band gap (revPBE+D3): none, so it is a metal. The density of states at the Fermi level, averaged over about 0.1 eV, is 0.65 per eV per atom."]}, "run_times": {"this_calculation": ["revPBE+D3 single point, 10 runs (16 atoms): from 9 s (150 k-points, light settings) to 34 s (150 k-points, spin-polarised, light settings) on 4 vCPUs (Intel Xeon), summing to 3.7 min.", "revPBE+D3 single point, 2 runs (32 atoms, spin-polarised, light settings): 22 s (75 k-points) and 39 s (108 k-points) on 16 vCPUs.", "revPBE+D3 relaxation (16 atoms, 150 k-points, 6 steps): 7 s on 16 vCPUs (AMD EPYC).", "revPBE+D3 single point with band energies (16 atoms, 175 k-points, bands at 78 k-points): 13 s on 16 vCPUs (Intel Xeon).", "s-dftd3, D3 dispersion energies at several volumes (16 atoms): 1 s on 4 vCPUs (AMD EPYC).", "Together these used 36 vCPU-minutes."]}}